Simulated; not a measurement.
{"formula": "SrBiO3", "space_group": "C2/c", "property": "effective masses", "method": {"name": "r²SCAN without spin–orbit coupling or phonons, as the bare bands' conductivity masses, averaged over each edge's carriers at 300 K", "program": "The DFT code and BoltzTraP2 26.3.1", "known_error": "In our tests against HSE06 with spin–orbit coupling, r²SCAN's mean masses were 8% off for the electrons of 12 semiconductors and 13% off for the holes of nine, which were mostly too light."}, "notes": ["A carrier's mass is the harmonic mean over directions.", "The distance to the next band is the least at one k-point, among the states within 0.1 eV of the edge.", "Spin–orbit coupling on its heavy atoms can change the masses markedly.", "Coordinates of k are in the reciprocal axes of the conventional cell."], "structure": {"cell": {"a": 10.582, "b": 6.047, "c": 10.328, "beta": 109.21}, "sites": [["Sr", "8f", 0.1371, 0.2038, 0.6311], ["Bi", "4c", 0.25, 0.25, 0], ["Bi", "4e", 0, 0.276, 0.25], ["O", "8f", 0.0786, 0.2313, 0.0647], ["O", "8f", 0.1523, 0.4587, 0.8309], ["O", "8f", 0.1759, 0.027, 0.3736]], "relaxed_in": "r²SCAN", "starting_structure": "a calculated one from the Alexandria database"}, "values": {"electron_mass_mₑ": 0.42, "electron_masses_by_direction_mₑ": {"at 13° from [101]": 0.32, "at 14° from [10−1]": 0.46, "along b": 0.55}, "electron_density_of_states_mass_mₑ": 0.66, "effective_density_of_conduction_states_at_300_K_per_cm3": 1.4e+19, "conduction_bottom_at": "zone-boundary point k = (1, 0, 0)", "distance_to_the_next_conduction_band_eV": 1.03, "hole_mass_mₑ": 1.1, "hole_masses_by_direction_mₑ": {"along b": 0.77, "at 6° from [101]": 0.95, "at 7° from [10−1]": 3.4}, "hole_density_of_states_mass_mₑ": 4.2, "effective_density_of_valence_states_at_300_K_per_cm3": 2.1e+20, "valence_top_at": "near k = (0.06, 0.52, −0.05)", "distance_to_the_next_valence_band_eV": 0.12}, "ground_state": {"method": "r²SCAN", "program": "dft", "energy_above_hull_meV_per_atom": 14, "magnetic_order": "none"}, "notes_on_the_results": {"notes": ["The remaining notes are on the crystal's structure and ground state.", "The crystal lies 14 meV per atom above another structure of this formula, a measured one (COD 1008815) in space group P2_1/c.", "At its size, the gap in r²SCAN is typically 20 to 40% too narrow, by our tests, and can be under half the real one."]}, "run_times": {"this_property": ["r²SCAN single point with band energies, 6 runs (20 atoms, 72 k-points): from 12 s (bands at 57 k-points) to 38 s (bands at 297 k-points) on 16 vCPUs (AMD EPYC), summing to 2.5 min.", "r²SCAN single point with band energies (20 atoms, 72 k-points, bands at 1 k-point): 16 s on 4 vCPUs (AMD EPYC).", "BoltzTraP2, band interpolation and Boltzmann transport (20 atoms, 3 bands, 747 irreducible k-points): 29 s on 4 vCPUs (AMD EPYC).", "Together these used 44 vCPU-minutes."]}}